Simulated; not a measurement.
{"formula": "Mg30ZnSnO32", "space_group": "P4/mmm", "property": "Bader charges", "method": {"name": "r²SCAN, with Bader's analysis of the density", "program": "our DFT code", "known_error": "In our tests on over 100 crystals, our DFT code's and VASP's mean charges of an element differed by 0.01 e in the median, and by about 0.3 e at most, in perchlorates, where our DFT code's match a calculation with all the electrons."}, "notes": ["Sites are numbered by element in the order of the structure's list, and are given only where an element's atoms differ by 0.05 e or more.", "A Bader charge is not an oxidation state: in a salt it's usually smaller, and in an alloy it also counts how the atoms share the space.", "Our own script averages the atoms' charges, and gives any maximum of the density on a bond between two like atoms of a non-metal or metalloid to those atoms.", "The values leave out spin–orbit coupling.", "The remaining notes are on the crystal's structure and ground state.", "The gap in r²SCAN is typically 20 to 30% too narrow, by our tests."], "values": {"mean_charges_e": {"Mg": 1.74, "Zn": 1.28, "Sn": 1.38, "O": -1.72}, "charges_of_unlike_sites_e": {"O1": -1.74, "O2": -1.58, "O3": -1.74, "O4": -1.74, "O5": -1.74, "O6": -1.69, "O7": -1.68, "O8": -1.74}, "mean_basin_volumes_Å3": {"Mg": 4.5, "Zn": 8.5, "Sn": 14.8, "O": 14.2}}, "structure": {"cell": {"a": 8.509, "c": 8.48}, "sites": [["Mg", "1a", 0, 0, 0], ["Mg", "1b", 0, 0, 0.5], ["Mg", "2e", 0, 0.5, 0.5], ["Mg", "2f", 0, 0.5, 0], ["Mg", "4j", 0.2496, 0.2496, 0], ["Mg", "4k", 0.2456, 0.2456, 0.5], ["Mg", "8s", 0.2494, 0, 0.2493], ["Mg", "8t", 0.2448, 0.5, 0.2452], ["Zn", "1c", 0.5, 0.5, 0], ["Sn", "1d", 0.5, 0.5, 0.5], ["O", "2g", 0, 0, 0.2493], ["O", "2h", 0.5, 0.5, 0.2297], ["O", "4i", 0, 0.5, 0.2476], ["O", "4l", 0.2484, 0, 0], ["O", "4m", 0.2465, 0, 0.5], ["O", "4n", 0.2413, 0.5, 0], ["O", "4o", 0.23, 0.5, 0.5], ["O", "8r", 0.2505, 0.2505, 0.2502]], "relaxed_in": "r²SCAN", "starting_structure": "a calculated one from the Materials Project"}, "ground_state": {"method": "r²SCAN", "program": "our DFT code", "energy_above_hull_meV_per_atom": 65, "magnetic_order": "none"}, "run_times": {"this_property": ["Our DFT code, r²SCAN single point with Bader charges (64 atoms, 54 k-points): 35 s on 16 vCPUs (Intel Xeon)."]}}